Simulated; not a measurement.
{"formula": "CsCdAsCl6", "space_group": "P312", "property": "band gap", "method": {"name": "HSE06, without phonons or spin–orbit coupling, but for the values that name the coupling", "program": "dft"}, "notes": ["HSE06's band edges were sought on its k-mesh, at points where the ground state's bands lie at or near their edges, and where its own levels pointed to a narrower gap. So a place that symmetry doesn't fix is usually taken from those bands, and is only rough.", "The change that spin–orbit coupling makes to the gap is from HSE06 made self-consistent with it.", "Coordinates of k are in the reciprocal axes of the conventional cell."], "structure": {"cell": {"a": 6.626, "c": 7.739}, "sites": [["Cs", "1a", 0, 0, 0], ["Cd", "1d", "1/3", "2/3", 0.5], ["As", "1f", "2/3", "1/3", 0.5], ["Cl", "6l", 0.3748, 0.0135, 0.6899]], "relaxed_in": "r²SCAN+rVV10", "starting_structure": "a calculated one from the Alexandria database"}, "values": {"band_gap_eV": 4.49, "gap_type": "indirect", "valence_top_at": "A", "conduction_bottom_at": "near k = (0.33, 0.33, 0.3)", "least_direct_gap_eV": 4.56, "least_direct_gap_at": "near k = (0.33, 0.33, 0.3)", "band_gap_with_spin_orbit_eV": 4.39, "valence_top_with_spin_orbit_at": "near k = (0.15, 0, 0.5)", "least_direct_gap_with_spin_orbit_eV": 4.46}, "ground_state": {"method": "r²SCAN+rVV10", "program": "dft", "energy_above_hull_meV_per_atom": 82, "band_gap_eV": 3.83, "magnetic_order": "none"}, "notes_on_the_results": {"on_the_method": {"known_error": "In our tests on ten ionic halides to which it gave 4 to 6 eV, HSE06 was 1.1 to 2.6 eV narrower than the measured band gap."}}, "run_times": {"this_property": ["HSE06 single point with band energies (9 atoms, 3×3×3 k-mesh, bands at 5 k-points): 32 s on 16 vCPUs (Intel Xeon).", "r²SCAN+SOC single point with band energies (9 atoms, 3×3×3 k-mesh, with a search for the band edges over many further k-points): 37 s on 16 vCPUs (Intel Xeon).", "HSE06+SOC single point with band energies (9 atoms, 3×3×3 k-mesh, bands at 3 k-points): 6.2 min on 16 vCPUs (Intel Xeon).", "r²SCAN single point, 2 runs (9 atoms): 3 s (48 k-points) and 6 s (150 k-points) on 4 vCPUs (AMD EPYC).", "r²SCAN single point with band energies, 2 runs (9 atoms, 48 k-points): 11 s (bands at 20 k-points) and 13 s (bands at 35 k-points) on 4 vCPUs (AMD EPYC).", "Together these used 2.0 vCPU-hours."]}}